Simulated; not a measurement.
{"formula": "Nb2Co3Ru3", "space_group": "Pmmm", "property": "magnetic moments under pressure", "method": {"name": "r²SCAN, from cells of slightly less and more volume with the shape and atoms relaxed, at 0 K", "program": "dft", "known_error": "In our tests of r²SCAN on three strongly magnetic metals, the net moment's fall with pressure was within 12% of the measured one in two of them, but three times too small in YFe₂, and in 29 crystals whose d ln m/d ln V was 1 or more, another meta-GGA found no magnetic order in half, and typically differed by a factor of two in the rest."}, "notes": ["The remaining notes are on the crystal's structure and ground state.", "r²SCAN puts the magnetic metals Cr, Fe and Co too low in energy beside many of their compounds, so one that has been made can seem unstable, most of all where that element is among its competing phases.", "r²SCAN can give a metal moments that are too large, or that the real one lacks, and can choose the wrong order."], "structure": {"cell": {"a": 3.739, "b": 3.842, "c": 7.522}, "sites": [["Nb", "2q", 0, 0, 0.2497], ["Co", "1b", 0.5, 0, 0], ["Co", "2t", 0.5, 0.5, 0.2456], ["Ru", "1d", 0.5, 0, 0.5], ["Ru", "1e", 0, 0.5, 0], ["Ru", "1g", 0, 0.5, 0.5]], "relaxed_in": "r²SCAN", "starting_structure": "a calculated one from the Alexandria database"}, "values": {"log_moment_slope_with_log_volume": 2.66, "hydrostatic_bulk_modulus_GPa": 218}, "ground_state": {"method": "r²SCAN", "program": "dft", "energy_above_hull_meV_per_atom": 89, "magnetic_order": "antiferromagnetic"}, "notes_on_the_results": {"notes": ["With 2% less and more volume (steps of 0.02 in ln V), and the shape and atoms relaxed, in the same magnetic order, the pressure changes by +4.55 and −4.17 GPa, which is a bulk modulus of 218 GPa. Each 1% of volume changes a by 0.33%, b by 0.38% and c by 0.29%.", "The integral of the spin density's size, which is 0.65 μB per atom, changes by −5.57% when squeezed and by +5.06% when stretched, so d ln m/d ln V is 2.66."]}, "run_times": {"this_property": ["r²SCAN relaxation in a fixed cell, 6 runs (16 atoms, 400 k-points, spin-polarised): from 68 s (1 step) to 3.0 min (4 steps) on 16 vCPUs (Intel Xeon), summing to 12 min."]}}